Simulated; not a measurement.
{"formula": "Ga2SnGeS6", "space_group": "Fdd2", "property": "relaxed structure and ground state", "method": {"name": "r²SCAN", "program": "ABINIT 10.8.3", "in_general": "The crystal is relaxed with density functional theory in ABINIT, a plane-wave PAW code, using r²SCAN, a meta-GGA functional, with spin. DFT starts from a learned potential's guess (PET-MAD or PET-OMat) where that lies near the starting structure, and from the starting structure too where the guess goes far. A few collinear magnetic orders are tried wherever a moment survives, and the relaxation keeps the starting symmetry unless such an order lowers it. All this is at 0 K, for perfectly ordered crystals, without zero-point energy, spin–orbit coupling, a Hubbard U or long-range dispersion forces. ABINIT's PAW files are the JTH set, which was made with PBE."}, "structure": {"cell": {"a": 7.233, "b": 45.662, "c": 11.844}, "sites": [["Ga", "16b", 0.0065, 0.1842, 0], ["Ga", "16b", 0.0284, 0.1333, 0.2287], ["Sn", "16b", 0.042, 0.3257, 0.09], ["Ge", "8a", 0, 0, 0.3109], ["Ge", "8a", 0, 0, 0.8013], ["S", "16b", -0.0003, 0.0397, 0.2042], ["S", "16b", 0.0097, 0.3695, 0.9203], ["S", "16b", -0.005, 0.1445, 0.8943], ["S", "16b", 0.0071, 0.2543, 0.1729], ["S", "16b", 0.0139, 0.0391, 0.6871], ["S", "16b", 0.0951, 0.1801, 0.1817]], "relaxed_in": "r²SCAN", "starting_structure": "a calculated one from the Materials Project", "before_relaxation": {"space_group": "Fdd2", "cell": {"a": 7.259, "b": 45.747, "c": 12.06}, "sites": [["Ga", "16b", 0.0099, 0.183, 0], ["Ga", "16b", 0.0344, 0.1339, 0.2278], ["Sn", "16b", 0.0325, 0.3236, 0.0823], ["Ge", "8a", 0, 0, 0.3041], ["Ge", "8a", 0, 0, 0.7956], ["S", "16b", 0.0023, 0.0402, 0.2004], ["S", "16b", 0.0024, 0.3684, 0.9187], ["S", "16b", 0.0046, 0.1435, 0.8942], ["S", "16b", 0.0065, 0.2548, 0.1655], ["S", "16b", 0.0135, 0.0392, 0.6837], ["S", "16b", 0.0911, 0.1813, 0.1804]]}}, "values": {"volume_Å3_per_atom": 24.45, "density_g_per_cm3": 3.55, "formation_energy_eV_per_atom": -0.59, "band_gap_eV": 1.41, "least_direct_gap_eV": 1.41, "magnetic_order": "none"}, "notes_on_the_results": {"notes": ["Relaxed Ga₂SnGeS₆: space group Fdd2, 40 atoms in the primitive cell, 24.45 Å³ per atom, 3.55 g/cm³", "Neighbours: Ga1 and Ga2 have 4 S at 2.21 to 2.34 Å [GaS₄ tetrahedron, angles 97 to 120°]. Sn has 6 S at 2.84 to 3.42 Å [1 more S at 3.56 Å]. Ge1 and Ge2 have 4 S at 2.21 to 2.29 Å [GeS₄ tetrahedron, angles 102 to 119°]. S1 and S5 have 1 Ge at 2.21 to 2.24 Å, 1 Ga at 2.27 to 2.34 Å (Ge–S–Ga 101 to 107°) and 1 Sn at 2.84 to 3.12 Å. S2 has 2 Ga at 2.28 and 2.29 Å (102° apart) and 2 Sn at 2.85 and 3.36 Å. S3 has 2 Ga at 2.21 and 2.25 Å (104° apart). S4 has 2 Ge at 2.28 and 2.29 Å (105° apart). S6 has 2 Ga at 2.25 and 2.26 Å (105° apart) and 1 Sn at 2.85 Å. The shortest Ga–Sn distance is 3.46 Å, Ga–Ga 3.51 Å, Ga–Ge 3.53 Å, Ge–Ge 3.62 Å and Sn–Ge 3.80 Å.", "DFT ends in this structure both from the starting structure and from a learned potential's guess.", "Formation energy: −0.590 eV per atom, from α-Ga (space group Cmce), grey Sn (space group Fd-3m), Ge (space group Fd-3m) and orthorhombic S₈ (space group Fddd).", "Magnetism: no moments survive from a start with parallel spins.", "Band gap (r²SCAN): 1.41 eV, direct, at Γ."]}, "run_times": {"this_calculation": ["The learned potential PET-MAD, first guess at the structure, which DFT may not use (40 atoms): 12 s on 4 vCPUs (Intel Xeon).", "ABINIT, r²SCAN single point, 3 runs (40 atoms): from 18 min (21 k-points) to 28 min (9 k-points, spin-polarised, light settings) on 16 vCPUs, summing to 67 min.", "The learned potential PET-OMat, finite-difference Hessian to precondition DFT's relaxation, 2 runs (40 atoms): 15 to 16 s each on 4 vCPUs (AMD EPYC).", "ABINIT, r²SCAN relaxation, 2 runs (40 atoms, 9 k-points, 5 steps): 58 to 62 min each on 16 vCPUs.", "ABINIT, r²SCAN single point with band energies (40 atoms, 15 k-points, bands at 51 k-points): 43 min on 16 vCPUs (Intel Xeon).", "Together these used 61 vCPU-hours."]}}